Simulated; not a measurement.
{"formula": "Cs2Ni(SO4)2·6H2O", "space_group": "P2_1/c", "property": "Bader charges", "method": {"name": "r²SCAN+U (U = 2.4 eV on Ni), with Bader's analysis of the density", "program": "our DFT code", "known_error": "In our tests on over 100 crystals, our DFT code's and VASP's mean charges of an element differed by 0.01 e in the median, and by about 0.3 e at most, in perchlorates, where our DFT code's match a calculation with all the electrons."}, "notes": ["Sites are numbered by element in the order of the structure's list, and are given only where an element's atoms differ by 0.05 e or more.", "A Bader charge is not an oxidation state: in a salt it's usually smaller, and in an alloy it also counts how the atoms share the space.", "Our own script averages the atoms' charges, and gives any maximum of the density on a bond between two like atoms of a non-metal or metalloid to those atoms.", "The remaining notes are on the crystal's structure and ground state.", "In our tests on oxides of divalent Mn or Ni, the gap in r²SCAN with a U was mostly too narrow, by up to 1.8 eV.", "r²SCAN+U can choose the wrong magnetic order, or give one to a crystal that really has none."], "caution": "The crystal's structure or ground state is in some doubt; see the notes after the results.", "structure": {"cell": {"a": 6.362, "b": 12.742, "c": 9.227, "beta": 106.95}, "sites": [["Cs", "4e", 0.3545, 0.1452, 0.6304], ["Ni", "2a", 0, 0, 0], ["H", "4e", 0.015, 0.681, 0.6491], ["H", "4e", 0.0735, 0.5942, 0.7744], ["H", "4e", 0.0845, 0.1282, 0.2347], ["H", "4e", 0.3145, 0.0976, 0.2079], ["H", "4e", 0.3078, 0.6384, 0.5234], ["H", "4e", 0.333, 0.5581, 0.404], ["S", "4e", 0.2588, 0.6456, 0.1037], ["O", "4e", 0.0122, 0.1071, 0.8313], ["O", "4e", 0.0586, 0.6825, 0.1412], ["O", "4e", 0.158, 0.1112, 0.158], ["O", "4e", 0.1978, 0.5782, 0.9675], ["O", "4e", 0.2942, 0.563, 0.499], ["O", "4e", 0.3864, 0.7374, 0.0786], ["O", "4e", 0.3984, 0.5836, 0.2331]], "relaxed_in": "r²SCAN+U (U = 2.4 eV on Ni)", "starting_structure": "a measured one from the Crystallography Open Database"}, "values": {"mean_charges_e": {"Cs": 0.91, "Ni": 1.42, "H": 0.64, "S": 4.06, "O": -1.36}, "charges_of_unlike_sites_e": {"O1": -1.26, "O2": -1.44, "O3": -1.26, "O4": -1.44, "O5": -1.25, "O6": -1.45, "O7": -1.43}, "mean_basin_volumes_Å3": {"Cs": 36.2, "Ni": 9.0, "H": 1.7, "S": 3.6, "O": 17.5}}, "ground_state": {"method": "r²SCAN+U", "program": "our DFT code", "energy_above_hull_meV_per_atom": 0, "magnetic_order": "ferromagnetic", "kind_of_order_is_decided_in_this_method": false}, "notes_on_the_results": {"notes": ["The remaining notes are on the crystal's structure and ground state.", "The magnetic order is undecided, since the lowest states are too close to rank with confidence."]}, "run_times": {"this_property": ["Our DFT code, r²SCAN+U single point with Bader charges (62 atoms, 63 k-points, spin-polarised): 2.2 min on 16 vCPUs (AMD EPYC)."]}}